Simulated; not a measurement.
{"formula": "Tl3VSe4", "space_group": "I-43m", "property": "Raman spectrum", "method": {"name": "harmonic modes at Γ, from force constants by displacements in r²SCAN+rVV10, and Born charges and Raman tensors by perturbation theory in r²SCAN, with Placzek's formula for a powder's areas at 532 nm and 300 K, off resonance", "program": "The DFT code, with our own scripts for the modes, their symmetries and their areas", "known_error": "In our tests on 40 insulators, half of 110 measured Raman lines were met within 1.4%, and nine in ten within 7%; the line of largest area was the one that is measured strongest in 8 of 10 crystals (whose spectra we took from memory), and no efficiency was set against a measured one."}, "notes": ["Strongest means of largest area. Widths aren't calculated, and a narrow line may stand taller.", "Only a few kinds of bond are examined in naming a mode's motion, so it may also stretch others.", "Polar modes are given at their transverse frequencies, with only the Raman area that is scattered within about 15 cm⁻¹ of those. Their longitudinal and oblique waves scatter at other frequencies, and are left out of the lines, the total and the shares.", "The vibrations are calculated without spin–orbit coupling, which can shift them with such heavy atoms.", "Stability away from Γ wasn't calculated.", "The remaining notes are on the crystal's structure and ground state.", "The gap in r²SCAN+rVV10 is typically 20 to 30% too narrow, by our tests."], "caution": "Some of these results are doubtful; see the notes after them.", "structure": {"cell": {"a": 7.729}, "sites": [["Tl", "6b", 0, 0.5, 0.5], ["V", "2a", 0, 0, 0], ["Se", "8c", 0.1703, 0.1703, 0.1703]], "relaxed_in": "r²SCAN+rVV10", "starting_structure": "a calculated one from the Materials Project"}, "values": {"lines_allowed_by_symmetry": 6, "strongest_line_cm-1": 99, "strongest_line_percent_of_area": 80, "strongest_line_efficiency_1e-9_per_cm_per_sr": 28000, "total_efficiency_1e-9_per_cm_per_sr": 35000, "lines": [{"frequency_cm-1": 35, "symmetry": "T2", "area_percent_of_strongest": null, "kinetic_energy_and_motion": "Tl 90%"}, {"frequency_cm-1": 66, "symmetry": "T2", "area_percent_of_strongest": "<1", "kinetic_energy_and_motion": "Tl 46%, Se 45%"}, {"frequency_cm-1": 99, "symmetry": "E", "area_percent_of_strongest": 100, "kinetic_energy_and_motion": "Se 100%; bends VSe₄ groups"}, {"frequency_cm-1": 119, "symmetry": "T2", "area_percent_of_strongest": "<1", "kinetic_energy_and_motion": "Se 91%; bends VSe₄ groups"}, {"frequency_cm-1": 236, "symmetry": "A1", "area_percent_of_strongest": 22, "kinetic_energy_and_motion": "Se 100%; stretches V–Se symmetrically"}, {"frequency_cm-1": 376, "symmetry": "T2", "area_percent_of_strongest": 3, "kinetic_energy_and_motion": "V 76%, Se 24%; stretches V–Se antisymmetrically"}], "optical_modes_by_where_symmetry_allows_them": {"Raman": "A1 + E", "Raman and infrared": "4T2", "neither Raman nor infrared": "2T1"}, "mean_electronic_permittivity": 8.59}, "measured": ["The measured highest Raman-active phonon that isn't an LO mode is 366 cm⁻¹, at 300 K, by Raman spectroscopy (quoted by Zeng et al., Physical Review B, 2021).", "A measured frequency includes anharmonicity, which a harmonic one leaves out, and a mode that the measurement doesn't see can lie higher."], "ground_state": {"method": "r²SCAN+rVV10", "program": "dft", "energy_above_hull_meV_per_atom": 0, "magnetic_order": "none"}, "notes_on_the_results": {"notes": ["Its lines under 50 cm⁻¹ aren't counted among the strongest, in the shares or in the efficiencies. They lie close to the laser's own line, and their areas go nearly as the inverse square of an unsure frequency. As calculated, and in percent of the strongest line above 50 cm⁻¹, the area is 11 at 35 cm⁻¹.", "With a least direct gap of only 1.76 eV in r²SCAN+rVV10, the Raman strengths are rough, and in our test a gap of 1.2 eV gave ZnO the wrong strongest line. They grow fast as a gap narrows, so any error in the gap shows in them, and a laser of 2.33 eV that is near the real gap, or above it, gives other strengths, by resonance."]}, "run_times": {"this_property": ["r²SCAN+rVV10 finite-difference Γ-point phonons with their ground state (8 atoms, 4×4×4 k-mesh): 24 s on 16 vCPUs (AMD EPYC).", "r²SCAN DFPT permittivity and Born charges with their ground state (8 atoms, 4×4×4 k-mesh, further k-points of its own for the field's response): 50 s on 4 vCPUs (AMD EPYC).", "r²SCAN DFPT Raman tensors and χ⁽²⁾ with their ground state (8 atoms, 4×4×4 k-mesh, 7×7×7 k-mesh for the density and further k-points of its own for the field's response): 64 s on 16 vCPUs (AMD EPYC).", "Together these used 27 vCPU-minutes."]}}